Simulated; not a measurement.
{"formula": "ZrSbS4", "space_group": "C2/m", "property": "orbital make-up of the electronic states", "method": {"name": "r²SCAN+rVV10, with Löwdin's projections of the states", "program": "our DFT code", "known_error": "In our tests on 61 crystals, our DFT code and VASP agreed within 0.05 eV on a centre and 1 point on a share nine times in ten, but another choice of orbitals often changes a share by 10 to 60% of itself, and typically moves a centre by 0.1 eV, or by 0.3 for an early metal's d and 0.7 for a metal's p."}, "notes": ["Our DFT code projects the states on free atoms' orbitals, made orthogonal by Löwdin's method, and our own script averages over energy, so counts and shares are approximate.", "A shell's centre is the mean energy of the middle 80% of its filled states, over all its element's atoms, and its marks are the means around their 10% and 90% points. Its count includes its share of the bonds, so a formally empty shell has one too.", "Energies are from the Fermi level, and states are counted down to −17 eV. A shell may have gaps between its marks, so its centre is a mean and needn't be a level. Weight in a distant band can pull a mark far out, and the centre too.", "Densities of states are of both spins, and are converged to about 5%, except beside narrow peaks and in dips. Those at the Fermi level are averaged over about 0.1 eV, so beside a steep edge they take in its tail.", "The rest of the states lies in shells that aren't named, such as most elements' outer s, or in no orbital, as between the atoms. Most metals' empty p shells aren't projected on, so their neighbours' counts and shares take in part of that weight.", "These states are calculated without spin–orbit coupling, which would split Sb 5p."], "structure": {"cell": {"a": 13.412, "b": 3.677, "c": 6.515, "beta": 118.96}, "sites": [["Zr", "2a", 0, 0, 0], ["Sb", "2d", 0, 0.5, 0.5], ["S", "4i", 0.1255, 0, 0.4509], ["S", "4i", 0.3782, 0, 0.0461]], "relaxed_in": "r²SCAN+rVV10", "starting_structure": "a calculated one from the Alexandria database"}, "values": {"filled_shells": {"Zr 4d": {"electrons_per_atom": 2.6, "centre_eV": null, "lower_mark_eV": null, "upper_mark_eV": -1.1}, "Sb 5s": {"electrons_per_atom": 1.7, "centre_eV": -9.4, "lower_mark_eV": -14.5, "upper_mark_eV": -1.8}, "Sb 5p": {"electrons_per_atom": 2.3, "centre_eV": null, "lower_mark_eV": null, "upper_mark_eV": -3.2}, "S 3p": {"electrons_per_atom": 4.6, "centre_eV": -2.83, "lower_mark_eV": -5.2, "upper_mark_eV": -1.3}}, "states_at_the_fermi_level_per_eV_per_atom": 0.32, "mean_states_per_eV_per_atom_in_ranges_from_the_fermi_level": {"−1.5 to 0 eV": 0.37, "−0.3 to 0 eV": 0.26, "0 to 0.3 eV": 0.32, "0 to 1.5 eV": 0.15}, "shares_at_the_fermi_level_percent": {"S 3p": 50, "Zr 4d": 24, "Sb 5s": 21, "Sb 5p": 2, "the rest": 3}, "states_at_the_fermi_level_per_eV_per_atom_of_its_element": {"Zr 4d": 0.47, "Sb 5s": 0.41, "Sb 5p": 0.03, "S 3p": 0.24}}, "ground_state": {"method": "r²SCAN+rVV10", "program": "our DFT code", "energy_above_hull_meV_per_atom": 90, "magnetic_order": "none"}, "notes_on_the_results": {"notes": ["Part of Zr 4d lies far down, among the s bands, which pull its lower mark down to −10.8 eV, and can pull its centre too, which comes out at −3.70 eV, so neither is given as a value.", "Part of Sb 5p lies far down, among the s bands, which pull its lower mark down to −13.2 eV, and can pull its centre too, which comes out at −6.18 eV, so neither is given as a value.", "Within 1.5 eV of the Fermi level the density of states, per eV and atom and averaged over about 0.1 eV, is highest (0.92) at the lower end of that range. Within 1.5 eV of the Fermi level it is lowest (0.006) at +1.05 eV."]}, "run_times": {"this_property": ["Our DFT code, r²SCAN+rVV10 single point with density of states (6 atoms, 600 k-points, 4,332-point k-mesh for the density of states): 30 s on 16 vCPUs (AMD EPYC)."]}}